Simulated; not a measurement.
{"formula": "La5AgS8", "space_group": "I-4", "property": "Seebeck coefficient against doping and temperature", "of": {"carriers": "holes"}, "method": {"name": "Boltzmann equation at a constant relaxation time, on r²SCAN's bands with spin–orbit coupling", "program": "The DFT code and BoltzTraP2 26.3.1", "known_error": "In our only tests with gaps over 1 eV in r²SCAN, on three oxides and TiCoSb, whose gaps reach 2.2 eV, it fell short of all 14 measured coefficients, typically by a third."}, "notes": ["BoltzTraP2 interpolated the bands from 106 k-points that symmetry leaves distinct, and misses further points near the edges by about 1 meV.", "Each mass is that of one parabolic band with as many holes and the same conductivity or Seebeck coefficient.", "While one sign of carrier conducts, the coefficient depends on how the relaxation time changes with energy, and not on its length. The second set of values has scattering in proportion to the density of states, which in doped crystals missed measurements by more, nearly always falling short, and sometimes had the wrong sign.", "The highest power factor is sought among the dopings of 10¹⁷ to 10²¹ per cm³ that give the coefficient the carriers' own sign, and leave the Fermi level within 0.5 eV of the gap.", "Doping only moves the Fermi level in the static crystal's bands, which is crude at 10²¹ per cm³. Phonon drag and polarons are left out, and whether the crystal can be so doped or so heated isn't calculated.", "The remaining notes are on the crystal's structure and ground state.", "r²SCAN puts Cu's and Ag's filled d levels too high, so such a compound's gap is typically 0.6 to 1.1 eV too narrow, and can close."], "caution": "Some of these results are doubtful; see the notes after them.", "values": {"net_doping_per_cm3": [1e+18, 1e+19, 1e+20, 1e+21], "seebeck_coefficient_microvolt_per_K": {"300 K": [621, 423, 227, 55], "600 K": [682, 484, 286, 92], "900 K": [711, 512, 314, 113]}, "seebeck_coefficient_with_scattering_by_density_of_states_microvolt_per_K": {"300 K": [594, 396, 206, 40], "600 K": [661, 463, 265, 70], "900 K": [690, 492, 293, 91]}, "seebeck_coefficient_by_axis_microvolt_per_K": {"a": {"300 K": [622, 424, 228, 55], "600 K": [683, 484, 286, 92], "900 K": [711, 512, 314, 113]}, "c": {"300 K": [552, 353, 155, 1], "600 K": [616, 418, 221, 68], "900 K": [715, 520, 329, 231]}}, "conductivity_over_relaxation_time_1e18_per_ohm_m_s": {"300 K": [0.022, 0.22, 2.1, 18], "600 K": [0.019, 0.19, 1.9, 16], "900 K": [0.017, 0.17, 1.6, 14]}, "conductivity_over_relaxation_time_by_axis_1e18_per_ohm_m_s": {"a": {"300 K": [0.032, 0.32, 3.2, 28], "600 K": [0.029, 0.29, 2.8, 24], "900 K": [0.025, 0.25, 2.4, 21]}, "c": {"300 K": [0.00086, 0.0085, 0.071, 0.19], "600 K": [0.00043, 0.0043, 0.039, 0.18], "900 K": [0.00031, 0.0031, 0.029, 0.21]}}, "undoped_seebeck_coefficient_microvolt_per_K": {"900 K": -74}, "undoped_seebeck_coefficient_with_scattering_by_density_of_states_microvolt_per_K": {"900 K": -628}, "undoped_seebeck_coefficient_by_axis_microvolt_per_K": {"a": {"900 K": 54}, "c": {"900 K": -1134}}, "undoped_conductivity_over_relaxation_time_1e18_per_ohm_m_s": {"900 K": 7.1e-05}, "undoped_conductivity_over_relaxation_time_by_axis_1e18_per_ohm_m_s": {"a": {"900 K": 9.5e-05}, "c": {"900 K": 2.3e-05}}, "undoped_carriers_of_each_sign_per_cm3": {"900 K": 1900000000000000.0}, "fermi_level_below_the_valence_band_top_eV": {"300 K": [-0.13, -0.07, 0.0, 0.13], "600 K": [-0.3, -0.18, -0.06, 0.11], "900 K": [-0.5, -0.32, -0.13, 0.09]}, "conductivity_mass_in_electron_masses": {"300 K": [1.3, 1.3, 1.3, 1.5], "600 K": [1.5, 1.5, 1.5, 1.7], "900 K": [1.7, 1.7, 1.7, 2.0]}, "seebeck_mass_in_electron_masses": {"300 K": [2.7, 2.7, 2.6, 1.8], "600 K": [2.2, 2.2, 2.1, 1.6], "900 K": [1.8, 1.8, 1.8, 1.4]}, "highest_power_factor_over_relaxation_time_1e10_W_per_m_K2_s": {"300 K": 12, "600 K": 21, "900 K": 23}, "doping_at_that_power_factor_per_cm3": {"300 K": 2e+20, "600 K": 4e+20, "900 K": 4e+20}, "seebeck_coefficient_at_that_power_factor_microvolt_per_K": {"300 K": 167, "600 K": 178, "900 K": 191}, "gap_of_these_bands_eV": 1.86}, "structure": {"cell": {"a": 8.705, "c": 8.793}, "sites": [["Ag", "2a", 0, 0, 0], ["La", "2c", 0, 0.5, 0.25], ["La", "8g", 0.1331, 0.2508, 0.6322], ["S", "8g", 0.0677, 0.319, 0.9534], ["S", "8g", 0.0773, 0.1829, 0.3165]], "relaxed_in": "r²SCAN", "starting_structure": "a calculated one from the Materials Project"}, "ground_state": {"method": "r²SCAN", "program": "dft", "energy_above_hull_meV_per_atom": 28, "magnetic_order": "none"}, "notes_on_the_results": {"notes": ["The bands have a gap of 1.86 eV, against a gap of 1.86 eV without spin–orbit coupling. r²SCAN puts empty f bands too low and filled ones too high, so these results would be unreliable if the narrow f bands of La lay near a band edge, which this calculation doesn't tell.", "Within 0.3 eV of their top, the valence bands have maxima at the zone-boundary point k = (0.5, 0.5, 0) (2 valleys). Here k is in the reciprocal axes of the conventional cell. Valleys with a barrier of under 15 meV between them count as one.", "The undoped values hang on the gap, and the coefficient above all on the assumption that electrons and holes have the same relaxation time. At 900 K they hold only for a perfect crystal, since a real one's defects can outnumber so few carriers. At 900 K the coefficient can be tens of μV/K off, since the sums count no state over 18 kT from the Fermi level. At 300 and 600 K the gap is too wide for the sums to give them.", "The values without an axis are for grains of all orientations side by side. It can conduct under 5% as well along c as it does at best, so the coefficient there is of little use."]}, "run_times": {"this_property": ["r²SCAN+SOC single point with band energies, 3 runs (14 atoms, 3×3×3 k-mesh): from 11 s (bands at 12 k-points) to 2.5 min (bands at 114 k-points) on 16 vCPUs, summing to 3.0 min.", "BoltzTraP2, band interpolation and Boltzmann transport (14 atoms, 30 bands, 106 irreducible k-points): 8 s on 4 vCPUs (AMD EPYC).", "BoltzTraP2, band interpolation and search for valleys (14 atoms, 30 bands, 106 irreducible k-points): 3 s on 4 vCPUs (AMD EPYC).", "Together these used 48 vCPU-minutes."]}}